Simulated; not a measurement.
{"step": "SiClF2* → SiF2* + Cl*", "face": "CoSi₂(110)", "about": "Part of a network of reactions for the thermal atomic layer deposition of CoSi2 on itself. The slab was cut from the crystal at rev-vdW-DF2's lattice (a = 5.349 Å), and is 7.6 Å thick, with its lowest 60% of atoms held and Co and Si outermost. In rev-vdW-DF2 its surface energy is 16% above that of the lowest face that was tried, (111), at chemical potentials midway between those of the film's equilibria with its two neighbouring solids. In rev-vdW-DF2's tests of this slab with Cl, CO and an adatom, a finer k-mesh than the energies' moved an energy of adsorption by up to 0.03 eV (1.8%), a wider cell (where the site was the same) by 0.02 eV (1.3%), and more held layers by 0.03 eV (1.8%), where the percentages are of those energies' mean size.", "method": "Plane-wave PAW DFT in our DFT code. rev-vdW-DF2 made the structures and vibrations, from starts that learned potentials proposed, and r²SCAN+rVV10, optB88-vdW and RPBE are single points on those structures. optB88-vdW is close kin to rev-vdW-DF2, so their agreement shows little, and RPBE has no dispersion, so it binds large fragments too weakly. A star marks what is adsorbed. Each fragment is alone in its cell on a clean face, where a film that grows is crowded and rough. Energies are electronic, with no zero-point energy unless they say so. The slab is Co30Si60, with its lowest 54 atoms held, in a cell of 1.21 nm² by 25 Å, with a dipole correction. Its k-mesh is 2×2 shifted for structures and 3×3 shifted for energies, which are extrapolated from a Gaussian smearing of 0.2 eV. Each energy had a search for lower electronic states. rev-vdW-DF2's also tested for a magnet, and the other methods have spin only where it found one. Wavenumbers are with the slab held still, so by the reduced mass the stretch of a bond to one of its atoms is too low, by up to about half where that atom is much the lighter. Reactants and products are each at their lowest found, and apart, from runs that aren't among those timed here. Atoms count as bonded within 1.22 times the sum of their covalent radii plus 0.1 Å, and hollows of different stacking aren't told apart.", "search": "The learned potential PET-MAD began 18 scans and 40 guesses with the bonds half made, and refined the lowest, which it also tried at 24 other places. Another learned potential climbed from 32 copies of the lowest tops. DFT tried 4 of the lowest paths, and a lower one may exist. Moves between sites and conformers are taken to be faster than the step. One calculator jumped between all these structures, which is the likely cause of any warning on its trajectory's energy.", "known_errors": ["Against 15 barriers of small molecules on Ru, Rh, Ir and NiAl, derived from measurements (three are those of functionals that match molecular beams, one of them RPBE), the mean absolute error was 0.41 eV (46% of the mean size) in rev-vdW-DF2, 0.50 (55%) in r²SCAN+rVV10, 0.35 (39%) in optB88-vdW and 0.16 (18%) in RPBE. On average rev-vdW-DF2 put the 7 from the gas 0.56 eV (77%) too low, the 5 splittings on the surface 0.29 eV (31%) too low and the 3 recombinations 0.28 eV (22%) too high. In rev-vdW-DF2, 29 differences between them of over 0.2 eV (0.87 on average) were 58% off, and 86% had the right sign. So rev-vdW-DF2 missed our pass mark (0.2 eV and 25%, with differences under 50% off and 85% right in sign). RPBE met it. Trends between faces are barely tested. No measured case had a halogen, a precursor or a large ligand, or was on Mo or a silicide.", "A random 162 steps were searched again on PET-MAD alone, about three times as hard and from another seed. In rev-vdW-DF2 its top was over 0.1 eV lower (about 14% of a typical barrier) in 24, and that much higher in 11. Only 10 of the lower ones were converged saddles that lead to the products, and those were at most 0.5 eV lower.", "As a test of the program alone, VASP made r²SCAN+rVV10 single points on the same structures for 1099 steps of smaller fragments without spin. Its barriers differed from our DFT code's by a mean 0.004 eV (0.6% of their mean size), and by at most 0.03."], "outcome": "The top is a saddle that was converged on DFT's forces, with a negative curvature along its mode. DFT relaxations from its two sides gave the structures before and after it. Those could stop at 0.05 eV/Å, so either may be a shelf and no true minimum.", "top_above_the_reactants_eV": {"rev-vdW-DF2": 0.16, "r²SCAN+rVV10": 0.07, "optB88-vdW": 0.2, "RPBE": 0.23, "range": "0.16 eV, 97% of their mean size (0.13 eV without RPBE)"}, "reaction_energy_eV": {"rev-vdW-DF2": 0.09, "r²SCAN+rVV10": -0.04, "optB88-vdW": 0.13, "RPBE": 0.16, "range": "0.20 eV, 190% of their mean size (0.17 eV without RPBE)", "signs": "differ"}, "rates": {"about": "By transition-state theory, at kT/h over the highest in free energy of the top and the two sides, with no tunnelling, diffusion or count of equivalent paths. Where two fragments meet, a constant is per site, and is to be multiplied by both coverages. The adsorbate's atoms vibrate harmonically on a rigid slab, with imaginary modes and those under 50 cm⁻¹ raised to that, which understates the entropy of what is loosely bound.", "°C": [200, 300, 400], "forward": {"rev-vdW-DF2_zero_point_change_to_the_top_eV": -0.02, "rev-vdW-DF2_prefactor_over_the_top_at_300_°C_per_s": "4.6e+12", "log10_rate_constant_per_s": {"rev-vdW-DF2": [11.1, 11.4, 11.6], "r²SCAN+rVV10": [12.0, 12.1, 12.2], "optB88-vdW": [10.6, 11.0, 11.3], "RPBE": [10.3, 10.7, 11.0], "range": [1.7, 1.4, 1.2], "range_without_RPBE": [1.4, 1.1, 0.9]}}, "backward": {"rev-vdW-DF2_zero_point_change_to_the_top_eV": -0.01, "rev-vdW-DF2_prefactor_over_the_top_at_300_°C_per_s": "3.4e+12", "log10_rate_constant_per_s": {"rev-vdW-DF2": [11.9, 12.0, 12.1], "r²SCAN+rVV10": [11.3, 11.6, 11.7], "optB88-vdW": [11.8, 11.9, 12.0], "RPBE": [11.8, 11.9, 12.0], "range": [0.6, 0.4, 0.4], "range_without_RPBE": [0.6, 0.4, 0.4]}}}, "in_rev-vdW-DF2": {"apart": {"SiClF2*": "Si to 1 Co and 1 Si; Cl to 1 Co", "Cl*": "Cl to 1 Co and 1 Si", "SiF2*": "Si to 1 Co and 1 Si"}, "along_the_path": {"before": {"eV_against_the_top_on_the_structures_mesh": -0.15, "parting_Si2–Cl4_Å": 2.27, "bonded": "Si to 1 Co; Cl to 1 Co"}, "top": {"eV_against_the_top_on_the_structures_mesh": 0.0, "parting_Si2–Cl4_Å": 2.67, "bonded": "Si to 1 Co and 1 Si; Cl to 1 Co and 1 Si"}, "after": {"eV_against_the_top_on_the_structures_mesh": 0.0, "parting_Si2–Cl4_Å": 3.04, "bonded": "Si to 1 Co; Cl to 1 Co and 1 Si"}}, "at_the_top": {"bonds_to_the_slab_Å": {"Si2–Co(s)": [2.14], "Si2–Si(s)": [2.86], "Cl4–Si(s)": [2.39], "Cl4–Co(s)": [2.44]}, "own_bonds_Å": {"F1–Si2": 1.6, "Si2–F3": 1.6, "Si2–Cl4": 2.67}, "bader_charge_e": -0.31, "bader_charges_e": {"F1": -0.85, "Si2": 1.98, "F3": -0.85, "Cl4": -0.59}, "work_function_eV": {"clean": 5.09, "with_it": 5.32}, "d_band_centre_of_the_bonded_atoms_when_clean_eV": -1.17, "largest_move_of_a_slab_atom_Å": 0.2, "wavenumbers_cm-1": "16 36 73 85 124 173 194 197 259 372 836 871", "structure_Å": "F1 0.00 0.00 2.98; Si2 1.07 0.84 2.14; F3 1.98 1.51 3.28; Cl4 -0.58 2.93 1.98; Co(s) 1.54 0.61 0.06; Si(s) -0.22 1.95 -0.16; Co(s) 0.25 4.19 0.06"}}, "doubts": ["Some of these results are doubtful; see the notes after them."], "notes_on_the_results": {"doubts": ["On a rigid slab the saddle has no imaginary mode, so its lowest one is left out of the rates."]}, "run_times": ["a search for a fragment's poses with the learned potential PET-MAD (94 atoms): 734 s on 16 vCPUs (AMD EPYC).", "a search for a step's saddles with the learned potential PET-MAD (94 atoms): 2,345 s on 16 vCPUs (AMD EPYC).", "rev-vdW-DF2 search for a saddle and its ends in our DFT code, with the learned potential PET-MAD choosing the steps, 2 runs (94 atoms): 858 to 1,115 s each on 16 vCPUs (Intel Xeon).", "rev-vdW-DF2 relaxation of a slab in our DFT code (90 atoms): 25 s on 16 vCPUs (AMD EPYC).", "rev-vdW-DF2 single point on a slab in our DFT code, with a search for lower electronic states, 3 runs (90 to 94 atoms): 59 to 470 s each on 16 vCPUs (AMD EPYC, Intel Xeon).", "r²SCAN+rVV10 single point on a slab in our DFT code, with a search for lower electronic states, 2 runs (90 to 94 atoms): 129 to 132 s each on 16 vCPUs (AMD EPYC).", "optB88-vdW single point on a slab in our DFT code, with a search for lower electronic states, 2 runs (90 to 94 atoms): 65 to 154 s each on 16 vCPUs (AMD EPYC, Intel Xeon).", "RPBE single point on a slab in our DFT code, with a search for lower electronic states, 2 runs (90 to 94 atoms): 38 to 51 s each on 16 vCPUs (AMD EPYC).", "searches for saddles and their ends with a learned potential, and not DFT (94 atoms): 18 s on one shared H100.", "rev-vdW-DF2 force constants of an adsorbate by finite differences in our DFT code (94 atoms): 396 s on 16 vCPUs (AMD EPYC)."]}